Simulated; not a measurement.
{"formula": "SrIrV2O8", "space_group": "P-3m1", "property": "Mössbauer parameters", "of": {"nucleus": "193Ir"}, "method": {"name": "r²SCAN", "program": "dft", "known_error": "These runs use the DFT code's usual PAW data, as the ground state did."}, "notes": ["The hyperfine field rests on the calculated magnetic order, leaves out its orbital and dipolar parts, which can be as large, and isn't given as a value. It has hardly been tested at this nucleus, and may be several times off.", "Spin–orbit coupling is left out, which can move the gradients at and beside Ir. In our tests it moved some heavy elements' by next to nothing, and Bi's in Bi₂Se₃ by over half.", "The gradients are those of the magnetic state, whose order, uneven filling of the orbitals or slight distortion can give a site a gradient or an asymmetry that the structure's symmetry forbids.", "The gradient at Ir depends on how its open d shell is filled, which spin–orbit coupling, left out here, can change. In our tests on four salts of Fe with nearly degenerate d orbitals, the splittings were mostly 1.6 to 3 times too large.", "Where the asymmetry is near 1, the signs and Vzz's axis say little.", "The remaining notes are on the crystal's structure and ground state.", "Without a U, r²SCAN can turn an insulating oxide or halide with moments into a metal.", "The magnetic orders were compared without spin–orbit coupling, which is strong on Ir, and can change which is lowest.", "r²SCAN can give a metal moments that are too large, or that the real one lacks, and can choose the wrong order."], "caution": "The crystal's structure or ground state is in some doubt; see the notes after the results.", "structure": {"cell": {"a": 5.507, "c": 6.731}, "sites": [["Sr", "1a", 0, 0, 0], ["Ir", "1b", 0, 0, 0.5], ["V", "2d", "1/3", "2/3", 0.2427], ["O", "2d", "1/3", "2/3", 0.9987], ["O", "6i", 0.1602, 0.8398, 0.3194]], "relaxed_in": "r²SCAN", "starting_structure": "a calculated one from the Alexandria database"}, "values": {"sites": {"Ir": {"isomer_shift_mm_per_s": -0.87, "quadrupole_splitting_mm_per_s": 2.5, "Vzz_1e21_V_per_m2": 14.4, "asymmetry": 0.89, "Vzz_axis": "at 34° to its shortest bond (to O)", "contact_hyperfine_field_T": null}}}, "ground_state": {"method": "r²SCAN", "program": "dft", "energy_above_hull_meV_per_atom": 81, "magnetic_order": "antiferromagnetic", "kind_of_order_is_decided_in_this_method": false}, "notes_on_the_results": {"notes": ["The parameters are for atoms at rest. Velocities are for the γ ray of 73 keV. The splitting has the sign of eQVzz, for the ground level's tabulated quadrupole moment Q of +751 mb (Stone, IAEA, INDC(NDS)-0833, 2021).", "At Ir, a coarser mesh of k-points changes the quadrupole splitting by 0.15 mm/s.", "At Ir the calculation gives a contact hyperfine field of size 30.5 T.", "By Löwdin's projections in the DFT code, Ir's d orbitals hold 6.87 electrons, and dxy + dx²−y² − (dxz + dyz)/2 − dz² is +0.14, with z along the axis of Vzz. These counts move charge from anions to cations, so they compare only between sites with like neighbours, and to about 0.03 electron. A positive imbalance makes Vzz more positive, but uneven p orbitals, which aren't counted, often outweigh it.", "The isomer shift is against Ir metal, from the density at the nucleus by a straight line that is fitted to the measured shifts of 7 sites. So few sites make the known error itself unsure, and five of them are complex ions, which we calculated in salts of our own choice.", "The remaining notes are on the crystal's structure and ground state.", "The magnetic order is undecided, since the lowest states are too close to rank with confidence.", "A distortion to a lower symmetry strains the crystal by up to 0.2% and shifts atoms by up to 0.02 Å, which is averaged out in the structure that is given.", "The ground state's Fermi level lies about 0.4 eV below a gap of about 1.6 eV, with 2 holes between them for every 24 atoms."]}, "run_times": {"this_property": ["r²SCAN single point with electric field gradients (24 atoms, 576 k-points, spin-polarised): 2.5 min on 16 vCPUs (Intel Xeon).", "r²SCAN single point with electric field gradients on a coarser k-mesh as a check (24 atoms, 243 k-points, spin-polarised): 76 s on 16 vCPUs (Intel Xeon).", "r²SCAN single point (24 atoms, 243 k-points, spin-polarised): 60 s on 16 vCPUs (AMD EPYC).", "Together these used 76 vCPU-minutes."]}}